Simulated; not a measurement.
{"formula": "YCdIO6", "space_group": "P-31c", "property": "orbital make-up of the electronic states", "method": {"name": "r²SCAN, with Löwdin's projections of the states", "program": "our DFT code", "known_error": "In our tests on 61 crystals, our DFT code and VASP agreed within 0.05 eV on a centre and 1 point on a share nine times in ten, but another choice of orbitals often changes a share by 10 to 60% of itself, and typically moves a centre by 0.1 eV, or by 0.3 for an early metal's d and 0.7 for a metal's p."}, "notes": ["Our DFT code projects the states on free atoms' orbitals, made orthogonal by Löwdin's method, and our own script averages over energy, so counts and shares are approximate.", "A shell's centre is the mean energy of the middle 80% of its filled states, over all its element's atoms, and its marks are the means around their 10% and 90% points. Its count includes its share of the bonds, so a formally empty shell has one too.", "What a shell has below the lowest energy that is counted, as in the 2s bands of N, O and F, is left out, so its count can be short.", "In our tests against measurement (in arXiv:1505.05245 and arXiv:2007.11150), r²SCAN put the d states of Zn and Cd 1.6 to 3.2 eV too high.", "Energies are from the valence-band top, and states are counted down to −12 eV, or −17 for Cd 4d. A shell may have gaps between its marks, so its centre is a mean and needn't be a level. Weight in a distant band can pull a mark far out, and the centre too.", "The shares of the highest filled and the lowest empty state are means over any states that are degenerate with them. Those within 0.3 eV can differ, since a flatter band nearby can outweigh that state.", "The d shell of Y is wide enough to take in part of the neighbours' states, so its weight in the filled states can be too high.", "These states are calculated without spin–orbit coupling, which would split I 5p.", "The remaining notes are on the crystal's structure and ground state.", "The gap of an oxide of Zn, Cd, In or tetravalent Sn in r²SCAN is often half the real one."], "caution": "Some of these results are doubtful; see the notes after them.", "values": {"filled_shells": {"Y 4d": {"electrons_per_atom": 1.1, "centre_eV": -2.76, "lower_mark_eV": -6.0, "upper_mark_eV": -0.8}, "Cd 4d": {"electrons_per_atom": 9.9, "centre_eV": -6.22, "lower_mark_eV": -6.9, "upper_mark_eV": -4.8}, "I 5p": {"electrons_per_atom": 1.4, "centre_eV": -5.94, "lower_mark_eV": -6.9, "upper_mark_eV": -4.6}, "O 2p": {"electrons_per_atom": 5.0, "centre_eV": -2.15, "lower_mark_eV": -5.7, "upper_mark_eV": -0.4}}, "shares_within_0.3_eV_of_the_valence_band_top_percent": {"O 2p": 96, "Y 4d": 1, "Cd 4d": 1, "the rest": 1}, "shares_within_0.3_eV_of_the_conduction_band_bottom_percent": {"O 2p": 33, "Y 4d": 2, "the rest": 65}, "shares_of_the_highest_filled_state_percent": {"O 2p": 97, "Cd 4d": 1, "the rest": 1}, "shares_of_the_lowest_empty_state_percent": {"O 2p": 29, "Y 4d": 2, "the rest": 69}}, "structure": {"cell": {"a": 5.559, "c": 9.057}, "sites": [["Y", "2c", "1/3", "2/3", 0.25], ["Cd", "2b", 0, 0, 0], ["I", "2d", "2/3", "1/3", 0.25], ["O", "12i", 0.0508, 0.3866, 0.6337]], "relaxed_in": "r²SCAN", "starting_structure": "a calculated one from the Alexandria database"}, "ground_state": {"method": "r²SCAN", "program": "our DFT code", "energy_above_hull_meV_per_atom": 55, "magnetic_order": "none"}, "notes_on_the_results": {"notes": ["The rest of the states lies in shells that aren't named, such as most elements' outer s, or in no orbital, as between the atoms. At the conduction-band bottom it is so large that the named shells are a poor description. Most metals' empty p shells aren't projected on, so their neighbours' counts and shares take in part of that weight."]}, "run_times": {"this_property": ["Our DFT code, r²SCAN single point with density of states (18 atoms, 75 k-points, 864-point k-mesh for the density of states): 24 s on 16 vCPUs (Intel Xeon)."]}}